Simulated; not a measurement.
{"series": "A free film of wurtzite (P6₃mc) AlN with (0001) faces, 3 layers of cations thick, in a 2×2 cell, at its crystal's own lattice", "what_changes": "what cancels the polarisation's bound charge", "about": "These values are gathered from the members' own records, and the series may have further members that aren't given here. A pair of members is compared in the methods that have both. The methods disagree on it if two put it in opposite orders, each by more than any stated margin, and it's otherwise too close to tell if one is within that margin. Signs are counted likewise. A percentage is null where the mean size is within the margin. Agreement between methods doesn't show that they're right.", "quantities": [{"quantity": "the film's gap, in eV", "methods_and_checks": [{"for": ["1 × (N³⁻ added on the polarisation's positive face and N³⁻ taken off on its negative one)"], "about": "Single points, in VASP unless another code is named, on r²SCAN+rVV10 structures that the learned potential PET-MAD searched, at 0 K with static nuclei. One-shot HSE06 is HSE06's energy and levels on r²SCAN+rVV10's orbitals, without self-consistency. The crystals' ionisation energies in HSE06, one-shot or self-consistent, against 9 from photoemission on oxides and GaN: 7% off on average (our mark is 10%), and 3 are too large in size; the changes between them are 71% off (mark 50%), and 24 of 27 go the right way. This missed our marks. A search with twice the effort, from another seed, found a lower form, by over 0.02 J/m², in 3 of 34 films with an ending or moved ions that keep their phase. The largest gain was 0.09 J/m², or 8% of their mean surface energy. The records give the forms so found, but a film with no such start may have missed as much. One-shot gaps are wider than self-consistent ones by 10% in TiO2, 32% in CeO2, and within 5% of them in our other compounds that had both."}, {"for": ["3 × (F⁻ added on the polarisation's positive face and H⁺ added on its negative one)", "3 × (OH⁻ added on the polarisation's positive face and H⁺ added on its negative one)"], "about": "Single points, in VASP unless another code is named, on r²SCAN+rVV10 structures that the learned potential PET-MAD searched, at 0 K with static nuclei. One-shot HSE06 is HSE06's energy and levels on r²SCAN+rVV10's orbitals, without self-consistency. The crystals' ionisation energies in HSE06, one-shot or self-consistent, against 9 from photoemission on oxides and GaN: 7% off on average (our mark is 10%), and 3 are too large in size; the changes between them are 71% off (mark 50%), and 24 of 27 go the right way. This missed our marks. A search with twice the effort, from another seed, found a lower form, by over 0.02 J/m², in 3 of 34 films with an ending or moved ions that keep their phase. The largest gain was 0.09 J/m², or 8% of their mean surface energy. The records give the forms so found, but a film with no such start may have missed as much. With hydrogen on the faces, the levels depend on which of several nearly tied arrangements is lowest. In 33 of our first 94 watered films with several forms, those within 0.1 eV of each other differed by over 0.5 eV in the vacuum's step, and by up to 1.9 eV, or 30% of an ionisation energy. One-shot gaps are wider than self-consistent ones by 10% in TiO2, 32% in CeO2, and within 5% of them in our other compounds that had both."}], "members": [{"member": "1 × (N³⁻ added on the polarisation's positive face and N³⁻ taken off on its negative one)", "note": "The gap of the film is closed in r²SCAN+rVV10, so electrons may have moved between its faces or into empty states. Its k-mesh is then too coarse, so its energies and the vacuum's step are unsure, and no band edge is given. Its polar shift is only rough, and can be off by up to 40% of the crystal's. It's taken from its middle cations' bonded anions alone, as the film is too thin or too rearranged for their whole cages."}, {"member": "3 × (F⁻ added on the polarisation's positive face and H⁺ added on its negative one)", "r²SCAN+rVV10": 3.53, "one-shot HSE06": 4.09, "HSE06": 4.01}, {"member": "3 × (OH⁻ added on the polarisation's positive face and H⁺ added on its negative one)", "r²SCAN+rVV10": 3.3, "one-shot HSE06": 4.0, "HSE06": 3.92}], "agreement": {"margin": 0.05, "all methods": {"on_each_member's_sign": {"agree": 2, "disagree": 0}, "on_each_pair's_order": {"agree": 1, "disagree": 0}}, "one-shot HSE06 against r²SCAN+rVV10": {"on_each_member's_sign": {"agree": 2, "disagree": 0}, "on_each_pair's_order": {"agree": 1, "disagree": 0}, "mean_difference": 0.63, "mean_absolute_difference_as_percent_of_the_mean_size": 18.4, "mean_absolute_difference_in_changes_between_members_as_percent_of_their_mean_size": 60.9}, "HSE06 against r²SCAN+rVV10": {"on_each_member's_sign": {"agree": 2, "disagree": 0}, "on_each_pair's_order": {"agree": 1, "disagree": 0}, "mean_difference": 0.55, "mean_absolute_difference_as_percent_of_the_mean_size": 16.1, "mean_absolute_difference_in_changes_between_members_as_percent_of_their_mean_size": 60.9}}}, {"quantity": "the crystal's ionisation energy through the film's faces, as their mean, in eV", "methods_and_checks": [{"for": ["1 × (N³⁻ added on the polarisation's positive face and N³⁻ taken off on its negative one)"], "about": "Single points, in VASP unless another code is named, on r²SCAN+rVV10 structures that the learned potential PET-MAD searched, at 0 K with static nuclei. One-shot HSE06 is HSE06's energy and levels on r²SCAN+rVV10's orbitals, without self-consistency. The crystals' ionisation energies in HSE06, one-shot or self-consistent, against 9 from photoemission on oxides and GaN: 7% off on average (our mark is 10%), and 3 are too large in size; the changes between them are 71% off (mark 50%), and 24 of 27 go the right way. This missed our marks. A search with twice the effort, from another seed, found a lower form, by over 0.02 J/m², in 3 of 34 films with an ending or moved ions that keep their phase. The largest gain was 0.09 J/m², or 8% of their mean surface energy. The records give the forms so found, but a film with no such start may have missed as much. One-shot gaps are wider than self-consistent ones by 10% in TiO2, 32% in CeO2, and within 5% of them in our other compounds that had both."}, {"for": ["3 × (F⁻ added on the polarisation's positive face and H⁺ added on its negative one)", "3 × (OH⁻ added on the polarisation's positive face and H⁺ added on its negative one)"], "about": "Single points, in VASP unless another code is named, on r²SCAN+rVV10 structures that the learned potential PET-MAD searched, at 0 K with static nuclei. One-shot HSE06 is HSE06's energy and levels on r²SCAN+rVV10's orbitals, without self-consistency. The crystals' ionisation energies in HSE06, one-shot or self-consistent, against 9 from photoemission on oxides and GaN: 7% off on average (our mark is 10%), and 3 are too large in size; the changes between them are 71% off (mark 50%), and 24 of 27 go the right way. This missed our marks. A search with twice the effort, from another seed, found a lower form, by over 0.02 J/m², in 3 of 34 films with an ending or moved ions that keep their phase. The largest gain was 0.09 J/m², or 8% of their mean surface energy. The records give the forms so found, but a film with no such start may have missed as much. With hydrogen on the faces, the levels depend on which of several nearly tied arrangements is lowest. In 33 of our first 94 watered films with several forms, those within 0.1 eV of each other differed by over 0.5 eV in the vacuum's step, and by up to 1.9 eV, or 30% of an ionisation energy. One-shot gaps are wider than self-consistent ones by 10% in TiO2, 32% in CeO2, and within 5% of them in our other compounds that had both."}], "members": [{"member": "1 × (N³⁻ added on the polarisation's positive face and N³⁻ taken off on its negative one)", "note": "The gap of the film is closed in r²SCAN+rVV10, so electrons may have moved between its faces or into empty states. Its k-mesh is then too coarse, so its energies and the vacuum's step are unsure, and no band edge is given. Its polar shift is only rough, and can be off by up to 40% of the crystal's. It's taken from its middle cations' bonded anions alone, as the film is too thin or too rearranged for their whole cages."}, {"member": "3 × (F⁻ added on the polarisation's positive face and H⁺ added on its negative one)", "r²SCAN+rVV10": 6.91, "one-shot HSE06": 7.48, "HSE06": 7.46}, {"member": "3 × (OH⁻ added on the polarisation's positive face and H⁺ added on its negative one)", "r²SCAN+rVV10": 5.06, "one-shot HSE06": 5.62, "HSE06": 5.53}], "agreement": {"margin": 0.05, "all methods": {"on_each_member's_sign": {"agree": 2, "disagree": 0}, "on_each_pair's_order": {"agree": 1, "disagree": 0}}, "one-shot HSE06 against r²SCAN+rVV10": {"on_each_member's_sign": {"agree": 2, "disagree": 0}, "on_each_pair's_order": {"agree": 1, "disagree": 0}, "mean_difference": 0.565, "mean_absolute_difference_as_percent_of_the_mean_size": 9.4, "mean_absolute_difference_in_changes_between_members_as_percent_of_their_mean_size": 0.5}, "HSE06 against r²SCAN+rVV10": {"on_each_member's_sign": {"agree": 2, "disagree": 0}, "on_each_pair's_order": {"agree": 1, "disagree": 0}, "mean_difference": 0.51, "mean_absolute_difference_as_percent_of_the_mean_size": 8.5, "mean_absolute_difference_in_changes_between_members_as_percent_of_their_mean_size": 4.3}}}, {"quantity": "the mean surface stress, in N/m", "methods_and_checks": ["Single points, in VASP unless another code is named, on r²SCAN+rVV10 structures that the learned potential PET-MAD searched, at 0 K with static nuclei. One-shot HSE06 is HSE06's energy and levels on r²SCAN+rVV10's orbitals, without self-consistency. It hasn't been checked against measurements. A search with twice the effort, from another seed, found a lower form, by over 0.02 J/m², in 3 of 34 films with an ending or moved ions that keep their phase. The largest gain was 0.09 J/m², or 8% of their mean surface energy. The records give the forms so found, but a film with no such start may have missed as much."], "members": [{"member": "1 × (N³⁻ added on the polarisation's positive face and N³⁻ taken off on its negative one)", "note": "The gap of the film is closed in r²SCAN+rVV10, so electrons may have moved between its faces or into empty states. Its k-mesh is then too coarse, so its energies and the vacuum's step are unsure, and no band edge is given. Its polar shift is only rough, and can be off by up to 40% of the crystal's. It's taken from its middle cations' bonded anions alone, as the film is too thin or too rearranged for their whole cages.", "r²SCAN+rVV10": -0.72}, {"member": "3 × (F⁻ added on the polarisation's positive face and H⁺ added on its negative one)", "r²SCAN+rVV10": 0.69}, {"member": "3 × (OH⁻ added on the polarisation's positive face and H⁺ added on its negative one)", "r²SCAN+rVV10": 2.44}]}, {"quantity": "the vacuum's level beside the polarisation's negative face, over that beside its positive one, in eV", "methods_and_checks": [{"for": ["1 × (N³⁻ added on the polarisation's positive face and N³⁻ taken off on its negative one)"], "about": "Single points, in VASP unless another code is named, on r²SCAN+rVV10 structures that the learned potential PET-MAD searched, at 0 K with static nuclei. One-shot HSE06 is HSE06's energy and levels on r²SCAN+rVV10's orbitals, without self-consistency. It hasn't been checked against measurements. A search with twice the effort, from another seed, found a lower form, by over 0.02 J/m², in 3 of 34 films with an ending or moved ions that keep their phase. The largest gain was 0.09 J/m², or 8% of their mean surface energy. The records give the forms so found, but a film with no such start may have missed as much."}, {"for": ["3 × (F⁻ added on the polarisation's positive face and H⁺ added on its negative one)", "3 × (OH⁻ added on the polarisation's positive face and H⁺ added on its negative one)"], "about": "Single points, in VASP unless another code is named, on r²SCAN+rVV10 structures that the learned potential PET-MAD searched, at 0 K with static nuclei. One-shot HSE06 is HSE06's energy and levels on r²SCAN+rVV10's orbitals, without self-consistency. It hasn't been checked against measurements. A search with twice the effort, from another seed, found a lower form, by over 0.02 J/m², in 3 of 34 films with an ending or moved ions that keep their phase. The largest gain was 0.09 J/m², or 8% of their mean surface energy. The records give the forms so found, but a film with no such start may have missed as much. With hydrogen on the faces, the levels depend on which of several nearly tied arrangements is lowest. In 33 of our first 94 watered films with several forms, those within 0.1 eV of each other differed by over 0.5 eV in the vacuum's step, and by up to 1.9 eV, or 30% of an ionisation energy."}], "members": [{"member": "1 × (N³⁻ added on the polarisation's positive face and N³⁻ taken off on its negative one)", "note": "The gap of the film is closed in r²SCAN+rVV10, so electrons may have moved between its faces or into empty states. Its k-mesh is then too coarse, so its energies and the vacuum's step are unsure, and no band edge is given. Its polar shift is only rough, and can be off by up to 40% of the crystal's. It's taken from its middle cations' bonded anions alone, as the film is too thin or too rearranged for their whole cages.", "r²SCAN+rVV10": 0.14, "r²SCAN": 0.14, "PBEsol": 0.19, "LDA": 0.18}, {"member": "3 × (F⁻ added on the polarisation's positive face and H⁺ added on its negative one)", "r²SCAN+rVV10": -4.65, "r²SCAN": -4.67, "PBEsol": -4.57, "LDA": -4.63}, {"member": "3 × (OH⁻ added on the polarisation's positive face and H⁺ added on its negative one)", "r²SCAN+rVV10": -0.84, "r²SCAN": -0.85, "PBEsol": -0.83, "LDA": -0.83}], "agreement": {"margin": 0.05, "all methods": {"on_each_member's_sign": {"agree": 3, "disagree": 0}, "on_each_pair's_order": {"agree": 3, "disagree": 0}}, "r²SCAN against r²SCAN+rVV10": {"on_each_member's_sign": {"agree": 3, "disagree": 0}, "on_each_pair's_order": {"agree": 3, "disagree": 0}, "mean_difference": -0.01, "mean_absolute_difference_as_percent_of_the_mean_size": 0.5, "mean_absolute_difference_in_changes_between_members_as_percent_of_their_mean_size": 0.4}, "PBEsol against r²SCAN+rVV10": {"on_each_member's_sign": {"agree": 3, "disagree": 0}, "on_each_pair's_order": {"agree": 3, "disagree": 0}, "mean_difference": 0.0467, "mean_absolute_difference_as_percent_of_the_mean_size": 2.5, "mean_absolute_difference_in_changes_between_members_as_percent_of_their_mean_size": 1.5}, "LDA against r²SCAN+rVV10": {"on_each_member's_sign": {"agree": 3, "disagree": 0}, "on_each_pair's_order": {"agree": 3, "disagree": 0}, "mean_difference": 0.0233, "mean_absolute_difference_as_percent_of_the_mean_size": 1.2, "mean_absolute_difference_in_changes_between_members_as_percent_of_their_mean_size": 0.6}}}, {"quantity": "the polar shift in the film's middle, as a percentage of the crystal's", "methods_and_checks": [{"for": ["1 × (N³⁻ added on the polarisation's positive face and N³⁻ taken off on its negative one)"], "about": "Single points, in VASP unless another code is named, on r²SCAN+rVV10 structures that the learned potential PET-MAD searched, at 0 K with static nuclei. One-shot HSE06 is HSE06's energy and levels on r²SCAN+rVV10's orbitals, without self-consistency. It hasn't been checked against measurements. A search with twice the effort, from another seed, found a lower form, by over 0.02 J/m², in 3 of 34 films with an ending or moved ions that keep their phase. The largest gain was 0.09 J/m², or 8% of their mean surface energy. The records give the forms so found, but a film with no such start may have missed as much."}, {"for": ["3 × (F⁻ added on the polarisation's positive face and H⁺ added on its negative one)", "3 × (OH⁻ added on the polarisation's positive face and H⁺ added on its negative one)"], "about": "Single points, in VASP unless another code is named, on r²SCAN+rVV10 structures that the learned potential PET-MAD searched, at 0 K with static nuclei. One-shot HSE06 is HSE06's energy and levels on r²SCAN+rVV10's orbitals, without self-consistency. It hasn't been checked against measurements. A search with twice the effort, from another seed, found a lower form, by over 0.02 J/m², in 3 of 34 films with an ending or moved ions that keep their phase. The largest gain was 0.09 J/m², or 8% of their mean surface energy. The records give the forms so found, but a film with no such start may have missed as much. With hydrogen on the faces, the levels depend on which of several nearly tied arrangements is lowest. In 33 of our first 94 watered films with several forms, those within 0.1 eV of each other differed by over 0.5 eV in the vacuum's step, and by up to 1.9 eV, or 30% of an ionisation energy."}], "members": [{"member": "1 × (N³⁻ added on the polarisation's positive face and N³⁻ taken off on its negative one)", "note": "The gap of the film is closed in r²SCAN+rVV10, so electrons may have moved between its faces or into empty states. Its k-mesh is then too coarse, so its energies and the vacuum's step are unsure, and no band edge is given. Its polar shift is only rough, and can be off by up to 40% of the crystal's. It's taken from its middle cations' bonded anions alone, as the film is too thin or too rearranged for their whole cages."}, {"member": "3 × (F⁻ added on the polarisation's positive face and H⁺ added on its negative one)", "r²SCAN+rVV10": 103.0}, {"member": "3 × (OH⁻ added on the polarisation's positive face and H⁺ added on its negative one)", "r²SCAN+rVV10": 104.0}]}]}